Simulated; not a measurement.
{"film": "amorphous InGaZnO₄ (cooled at 270 K/ps)", "defect": "one H in an oxygen vacancy", "method": "Plane-wave PAW DFT in VASP 6.6.1, with the potentials In_d, Ga_d_GW, Zn, O and H, at 450 eV, in a periodic amorphous cell of about 72 metal atoms, made self-consistent at the one k-point (¼, ¼, ¼). Each run begins with a rough one in PBEsol, which in a charged cell gives a BRMIX warning, as it starts from neutral atoms. Every run is a single point at a structure that r²SCAN relaxed in our DFT code, in a cell that a learned potential had quenched. A defect's structure is a minimum from a search about one site. It needn't be the lowest there, nor its charge the stable one. The cell has one defect for about 100 O, and a uniform background cancels any charge. Its O are matched to the perfect film's by the least movement, which also names any vacant site, and a distance from the defect is from the nearest of that site and its H. r²SCAN and LAK are meta-GGAs, and HSE06 is a screened hybrid. A quadrupole coupling, as NMR sees it, is C_Q = eQV_zz/h, where V_zz is the largest principal value in size of the electric field gradient at the nucleus, with the atoms at rest and no spin. η is that tensor's asymmetry, from 0 to 1, and near 1 the sign of C_Q means little. Q is 2.85783 for ²H, −25.58 for ¹⁷O, 772 for ¹¹⁵In, 107 for ⁷¹Ga and 122 for ⁶⁷Zn, in mb (Pyykkö, Mol. Phys. 116, 1328, 2018), the last good to 8%. The cores are frozen, so their polarisation is left out. The atoms described are any H, any hydroxyl's O, the nearest metal to any H on metal and, where electrons are trapped, the nearby metal or pair of metals whose spheres gain most s electrons in r²SCAN. Beside an H, those must also match the metals that hold the electrons in our DFT code. If that leaves no O or no metal, the most changed one is added, which is that within 4 Å whose 1s level the defect moves most, up or down. In, Ga and Zn count as bonded to O within 2.65, 2.35 and 2.5 Å, and to H within 2.45, 2.2 and 2.25, and H to O within 1.3.", "film's_making": "The film is modelled by 8 cubic, periodic and stoichiometric cells of 168 atoms, with no surface and no hydrogen of their own. A learned potential cooled each from a melt, at 270 K/ps from 1,900 to 700 K, at no pressure. r²SCAN relaxed the cells to zero pressure, though a cube keeps a shear stress of about 1 GPa, and aged them: it put a vacancy (neutral, and +2) or a proton at each O, or a hydride beside each metal atom, relaxed, undid that and relaxed again, and kept any form that was over 0.04 eV lower with no O–O or metal–metal bond. A wider search can still find lower ones. A sputtered or ALD film isn't made so, and its structure may differ.", "known_errors": "Against PySCF's r²SCAN with all electrons in 11 small molecules, the gradients at In, Ga and Zn were on average 10 to 12% too small with the usual potentials, and 2 to 4% with semicore ones, which free the next s and p shells. With either they were about 4% too small at O, and 3% too large at H. In four cells of amorphous InGaZnO₄, semicore potentials raised In's by 10%, Ga's by 9% and Zn's by 4%. No value here is corrected for that. In five defects' cells with the usual potentials, a cutoff of 600 eV or four k-points moved an element's in r²SCAN by under 1% on average. No larger cell was tried, and no second code has repeated a film.", "lab_check": "Against seven measured couplings of Zn, Ga and O in crystalline oxides and hydroxides, r²SCAN's median miss was 20%, which misses our bar of 15%, LAK's 20% and HSE06's 18%. r²SCAN's were 20 to 26% too small at three Ga, 43% at the one Zn, and up to 17% too large at three O. With semicore potentials, which we tried afterwards, its median miss was 18%. We found none at In or H, or in a film.", "series": "Quadrupole couplings: single H atoms in oxygen vacancies in amorphous InGaZnO₄ (cooled at 270 K/ps)", "cell": {"name": "cell 1, site 118", "atoms_with_no_defect": "In24 Ga24 Zn24 O96", "side_Å": 13.06, "film's_density_g/cm³": 5.75}, "charge": "+1", "hydrogen_is": "H on metal", "metals_about_the_vacant_site_in_the_perfect_film": "In2GaZn", "atoms_within_4_Å_of_the_defect_or_described_below,_by_their_numbers_in_this_cell,_xyz_in_Å": "the vacant site: 0.12 -0.01 0.12; H 167: 0.00 0.00 0.00; Ga 39: -0.86 0.41 -1.32; In 17: -0.61 0.99 1.97; In 9: -0.12 -2.23 0.68; Zn 55: 2.47 -0.12 0.03; O 129: -1.18 -1.04 2.14; O 109: 1.93 0.12 -1.80; O 83: 2.01 -1.71 1.01; O 131: -2.58 0.60 -0.72; O 121: -0.82 2.58 0.59; O 85: -0.89 -0.91 -2.63; O 144: 0.75 -2.67 -1.25; O 110: 1.29 1.03 2.80; O 159: -0.64 1.69 -2.66; O 125: -1.98 -2.70 -0.26; O 134: 3.14 1.59 0.59; In 10: 1.21 -1.51 -3.02; Ga 37: 2.29 1.84 -2.37; In 13: -2.94 2.40 0.31; Zn 71: 2.58 -2.94 -0.59; O 87: 1.37 3.29 -1.68", "nuclei": [{"nucleus": "²H of atom 167", "is": "an H on metal", "neighbours_(and_how_many_O_each_metal_has)": "Ga at 1.63 Å (3 O), In at 2.29 Å (4 O), In at 2.34 Å (5 O); nearest O at 2.64 and 2.65 Å", "C_Q_MHz": {"r²SCAN": 0.058, "LAK": 0.06, "HSE06": 0.06}, "η": {"r²SCAN": 0.16, "LAK": 0.17, "HSE06": 0.16}}, {"nucleus": "¹⁷O of atom 129", "is": "the most changed O within 4 Å", "neighbours_(and_how_many_O_each_metal_has)": "Ga at 1.87 Å (4 O), In at 2.12 Å (4 O), In at 2.16 Å (5 O)", "from_the_defect_Å": 2.61, "in_the_perfect_film": "Ga at 1.82 Å (4 O), In at 2.15 Å (5 O), In at 2.18 Å (6 O)", "moved_from_there_Å": 0.1, "in_the_perfect_film_in_r²SCAN": {"C_Q_MHz": 5.88, "η": 0.28}, "C_Q_MHz": {"r²SCAN": 6.82, "LAK": 6.32, "HSE06": 7.1}, "η": {"r²SCAN": 0.18, "LAK": 0.17, "HSE06": 0.18}}, {"nucleus": "⁷¹Ga of atom 39", "is": "the nearest metal to an H on metal", "neighbours": "O at 1.83, 1.86 and 1.86 Å; H at 1.63 Å; nearest metal Zn at 2.90 Å", "from_the_defect_Å": 1.63, "in_the_perfect_film": "O at 1.83, 1.83, 1.86 and 1.86 Å; nearest metal Zn at 2.89 Å", "moved_from_there_Å": 0.04, "in_the_perfect_film_in_r²SCAN": {"C_Q_MHz": 15.8, "η": 0.56}, "C_Q_MHz": {"r²SCAN": 14.8, "LAK": 14.8, "HSE06": 15.1}, "η": {"r²SCAN": 0.57, "LAK": 0.58, "HSE06": 0.58}}], "other_atoms_within_4_Å": {"columns": "the atom (and its neighbours), its distance from the defect in Å, C_Q in MHz in the perfect film in r²SCAN, the same here in r²SCAN, LAK and HSE06, and η here in r²SCAN", "rows": ["In 17 (4 O and 1 H, was 5 O) 2.23 -144 -122 -122 -129 0.97", "In 9 (5 O and 1 H, was 6 O) 2.30 157 213 211 226 0.20", "Zn 55 (3 O, was 4 O) 2.35 19.3 47.0 48.0 47.6 0.16", "O 109 (InGaZn) 2.64 5.24 4.90 4.56 5.08 0.35", "O 83 (InZn3) 2.70 2.11 3.05 2.93 3.14 0.37", "O 131 (InGaZn) 2.74 -2.39 -2.53 -2.36 -2.65 0.90", "O 121 (In3) 2.77 4.05 -4.16 -3.86 -4.39 0.91", "O 85 (In3Ga) 2.92 1.80 1.94 1.81 2.00 0.80", "O 144 (In3Zn) 3.04 3.72 3.57 3.28 3.73 0.40", "O 110 (In2Ga) 3.11 3.78 4.27 3.88 4.45 0.61", "O 159 (InGa2) 3.21 4.63 4.67 4.47 4.83 0.59", "O 125 (In2GaZn) 3.35 -0.90 0.82 0.66 0.90 0.58", "O 134 (Ga2Zn) 3.45 5.44 5.30 5.01 5.42 0.24", "In 10 (6 O) 3.59 -73 98 96 101 0.74", "Ga 37 (4 O) 3.78 12.8 12.3 12.3 12.8 0.81", "In 13 (5 O) 3.81 -209 241 238 256 0.90", "Zn 71 (4 O) 3.89 21.4 27.1 27.5 27.7 0.29", "O 87 (Ga2Zn) 3.94 5.79 5.73 5.31 5.94 0.41"]}, "run_times": ["r²SCAN ground state, with core levels and field gradients, in VASP, 2 runs (168 atoms): 793 to 1,067 s each on 16 vCPUs (AMD EPYC).", "LAK ground state, with core levels and field gradients, in VASP (168 atoms): 710 s on 16 vCPUs (Intel Xeon).", "HSE06 ground state, with core levels and field gradients, in VASP (168 atoms): 2,260 s on 16 vCPUs (Intel Xeon)."]}